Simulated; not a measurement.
{"formula": "RbSr4(BO3)3", "space_group": "Ama2", "property": "effective masses", "method": {"name": "r²SCAN without spin–orbit coupling or phonons, as the bare bands' conductivity masses, averaged over each edge's carriers at 300 K", "program": "The DFT code and BoltzTraP2 26.3.1", "known_error": "We have no test on bands as narrow as its holes', whose masses depend strongly on the functional, and whose real carriers often hop as small polarons, while in our tests the electrons' masses of 12 semiconductors were 8% off HSE06's."}, "notes": ["A carrier's mass is the harmonic mean over directions.", "The distance to the next band is the least at one k-point, among the states within 0.1 eV of the edge.", "Coordinates of k are in the reciprocal axes of the conventional cell.", "The remaining notes are on the crystal's structure and ground state.", "The gap in r²SCAN is typically 20 to 30% too narrow, by our tests."], "structure": {"cell": {"a": 11.034, "b": 12.09, "c": 6.912}, "sites": [["Rb", "4b", 0.25, 0.0832, -0.0013], ["Sr", "4a", 0, 0, 0.4664], ["Sr", "4b", 0.25, 0.353, 0.2449], ["Sr", "8c", 0.0297, 0.2855, 0.6132], ["B", "4a", 0, 0, 0.8976], ["B", "4b", 0.25, 0.1248, 0.4373], ["B", "4b", 0.25, 0.3297, 0.8254], ["O", "4a", 0, 0, 0.0962], ["O", "4b", 0.25, 0.0421, 0.5715], ["O", "4b", 0.25, 0.3505, 0.6303], ["O", "8c", 0.0254, 0.4031, 0.2977], ["O", "8c", 0.1416, 0.1677, 0.3619], ["O", "8c", 0.1416, 0.3143, 0.9259]], "relaxed_in": "r²SCAN", "starting_structure": "a calculated one from the Materials Cloud three-dimensional crystals database, as copied in the data set Massive Atomic Diversity"}, "values": {"electron_mass_mₑ": 0.49, "electron_masses_by_direction_mₑ": {"along b": 0.45, "along a": 0.49, "along c": 0.56}, "electron_density_of_states_mass_mₑ": 0.49, "effective_density_of_conduction_states_at_300_K_per_cm3": 8.5e+18, "conduction_bottom_at": "Γ", "distance_to_the_next_conduction_band_eV": 0.73, "hole_mass_mₑ": 9.2, "hole_masses_by_direction_mₑ": {"along a": 5.0, "along c": 11, "along b": 31}, "hole_density_of_states_mass_mₑ": 8.5, "effective_density_of_valence_states_at_300_K_per_cm3": 6.2e+20, "valence_top_at": "zone-boundary point k = (0, 1, 0)", "distance_to_the_next_valence_band_eV": 0.0}, "ground_state": {"method": "r²SCAN", "program": "dft", "energy_above_hull_meV_per_atom": 0, "magnetic_order": "none"}, "run_times": {"this_property": ["r²SCAN single point with band energies, 6 runs (34 atoms, 24 k-points): from 19 s (bands at 25 k-points) to 1.9 min (bands at 320 k-points) on 16 vCPUs (AMD EPYC), summing to 5.5 min.", "r²SCAN single point with band energies (34 atoms, 24 k-points, bands at 1 k-point): 25 s on 4 vCPUs (AMD EPYC).", "BoltzTraP2, band interpolation and Boltzmann transport (34 atoms, 5 bands, 292 irreducible k-points): 6 s on 4 vCPUs (Intel Xeon).", "Together these used 91 vCPU-minutes."]}}